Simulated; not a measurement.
{"material": "monolayer MoTe₂ on TiSe₂", "family": "contacts to monolayer semiconductors", "design": {"channel": "MoTe2", "contact": "TiSe2", "face": null}, "system": "monolayer MoTe₂ on TiSe₂", "channel": "MoTe₂", "contact": "TiSe₂", "contact_structure": "1T", "contact_face": "(0001)", "method": "One unstrained sheet on a slab of the contact, relaxed in r²SCAN+rVV10 by our DFT code, with 0.1 eV of Gaussian smearing, from a structure that the learned potential PET-MAD had chosen and relaxed. The free sheet's HSE06 band edges, with spin–orbit shifts from r²SCAN in VASP, are placed by the electrostatic potential at the sheet's innermost atoms. The values are the cells' weighted mean.", "check_against_measurements": {"summary": "Against published spectra of 18 monolayers on clean conductors (such as those of Bruix et al.), hole barriers were 0.20 eV off (root mean square, and 0.64 at worst), and the change from one channel to another 0.13 eV off, while three monolayer transistors' electron barriers (Xing et al. and Liu et al.) were 0.16 to 0.63 eV under the calculated ones. The change from one contact to another is much less sure: in those spectra it was 0.23 eV off, no better than predicting no change (0.20), and in devices, mostly of thicker flakes that were calculated as one sheet, it was 0.34 eV off against 0.42, a gain that rests on one laboratory's series, with only 5 of 14 large calculated changes measured at half their size or more. One more measured contact gave no result, as its relaxation didn't settle. A later comparison, with one spectrum each of MoSSe, WSSe, PtTe₂, phosphorene, arsenene and PbI₂ (such as that of Sakano et al.), was worse: their hole barriers were 0.38 eV off (0.73 for phosphorene), and a change of channel 0.41 eV, against 0.73 for predicting none. Beyond those, only the dichalcogenides of Mo and W, PtSe₂, InSe and GaSe were compared. The other properties, the metallic compounds and most of the other contacts weren't.", "properties": {"electron barrier": {"bar": "missed, with an error of 0.23 eV in a change of contact in spectra, against 0.20 for predicting no change, though it met the bar in devices and, over all the spectra, for a change of channel", "least_change_taken_as_resolved": "0.45 eV"}, "hole barrier": {"bar": "missed, with an error of 0.23 eV in a change of contact in spectra, against 0.20 for predicting no change, though it met the bar in devices and, over all the spectra, for a change of channel", "least_change_taken_as_resolved": "0.45 eV"}}, "failed": {"a barrier's change between two contacts, against spectra": "an error in a change of 0.23 eV, against a bar of 0.40 and 0.20 for predicting no change, though it beat that against devices"}}, "limits": "This is an ideal, clean and static contact to an undoped sheet, unlike a metal that is evaporated straight onto one. The free sheet's edges are moved rigidly, which leaves out the contact's screening of the gap and the mixing of their states. Barriers read from transistors can be far lower. Only pure Fe, Co and Ni have spin, and no charge density wave is looked for, though a contact's free top layer can relax into one. The sheet can shift one thin slab's work function by up to about 0.3 eV.", "definitions": "The electron barrier is the sheet's conduction edge less the Fermi level, and the hole barrier the Fermi level less its valence edge. The spacing is between the two facing planes of atoms. The work of separation parts the two without letting either relax.", "free_sheet": {"structure": "2H", "lattice_A": [3.539, 3.539], "ionisation_energy_eV": 5.079, "electron_affinity_eV": 3.703}, "values": {"electron_barrier_eV": 1.365, "hole_barrier_eV": 0.011, "work_function_of_slab_underside_eV": 5.521, "vacuum_level_change_on_adding_sheet_eV": -0.444, "rigid_work_of_separation_J_per_m2": 0.331, "spacing_between_outer_planes_A": 3.396}, "cells": [{"contact_thickness": "2 layers", "contact_strains": [-0.0016, -0.0016], "area_A2": 10.85, "weight": 1, "values": {"electron_barrier_eV": 1.365, "hole_barrier_eV": 0.011, "work_function_of_slab_underside_eV": 5.521, "vacuum_level_change_on_adding_sheet_eV": -0.444, "rigid_work_of_separation_J_per_m2": 0.331, "spacing_between_outer_planes_A": 3.396}, "largest_force_eV_per_A": 0.004, "structure_from_learned_potential": {"cell_A": [[3.539, 0.0, 0.0], [-1.769, 3.065, 0.0], [0.0, 0.0, 30.043]], "symbols": ["Mo", "Te", "Te", "Se", "Ti", "Se", "Se", "Ti", "Se"], "positions_A": [[0.021, 1.981, 21.25], [0.022, 4.023, 23.043], [0.022, 4.024, 19.448], [0.008, -0.052, 16.19], [1.778, 0.949, 14.656], [0.009, 1.99, 13.139], [0.0, 0.0, 10.053], [1.769, 1.022, 8.524], [0.0, 2.043, 7.0]]}, "structure_after_dft": {"cell_A": [[3.539, 0.0, 0.0], [-1.769, 3.065, 0.0], [0.0, 0.0, 30.043]], "symbols": ["Mo", "Te", "Te", "Se", "Ti", "Se", "Se", "Ti", "Se"], "positions_A": [[0.016, 1.983, 21.329], [0.016, 4.026, 23.124], [0.016, 4.026, 19.532], [0.008, -0.031, 16.135], [1.777, 0.991, 14.602], [0.007, 2.012, 13.08], [0.0, 0.0, 10.02], [1.769, 1.022, 8.499], [0.0, 2.043, 6.968]]}}], "notes_on_the_results": {"notes": ["in the slab's own method the sheet's valence edge lies at −0.01 eV from the Fermi level, so with 0.1 eV of smearing holes enter that band and hold the Fermi level there; the hole barrier uses HSE06's edge with its spin–orbit shift, which lies at +0.00 eV from that one"]}, "run_times": ["starting structure from the learned potential PET-MAD (9 atoms): 16 s on 16 vCPUs (AMD EPYC).", "r²SCAN+rVV10 relaxation in our DFT code (9 atoms): 41 s on 16 vCPUs (AMD EPYC).", "r²SCAN+rVV10 single point in our DFT code (9 atoms): 17 s on 16 vCPUs (AMD EPYC).", "r²SCAN+rVV10 single points on the whole and its two parts in our DFT code (9 atoms): 16 s on 16 vCPUs (AMD EPYC)."]}